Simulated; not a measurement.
{"formula": "MgIn2S4", "space_group": "Imma", "property": "the band gap in LAK, TASK, mTASK or HLE17, semilocal stand-ins for a hybrid", "method": {"name": "a meta-GGA made for gaps, starting from the crystal as relaxed in r²SCAN", "program": "VASP 6.6.1", "settings": {"functional": "LAK"}, "run_in": "LAK", "in_general": "Each meta-GGA is self-consistent on the ground state's structure and magnetic order, without spin–orbit coupling. Against measured gaps, our mean signed errors for s–p semiconductors and for insulators over 4.5 eV were: TASK +0.1 and −0.5 eV, mTASK +0.4 and +0.5, LAK −0.2 and −2.4, HLE17 −0.3 and −1.7, and r²SCAN −0.6 and −2.5. All were low for oxides with empty d shells, and TASK averaged −0.7 in oxides and fluorides. VASP gives the levels, and our own scripts find the band edges. Any check in GPAW calls Libxc through a wrapper of our own for LAK and HLE17, and makes some of its PAW files afresh.", "caveats": ["The real crystal is a cubic spinel that is mostly inverse, with Mg and In mixed on the octahedral sites. This is an ordered model of the wholly inverse one, in Imma, whose a and b axes lie at 45° to the cube's."]}, "values": {"band_gap_in_LAK_in_eV": 1.98, "excess_of_the_least_direct_gap_over_the_band_gap_in_LAK_in_eV": 0}, "structure": {"cell": {"a": 7.662, "b": 7.579, "c": 10.729}, "sites": [["Mg", "4a", 0, 0, 0], ["In", "4c", 0.25, 0.25, 0.25], ["In", "4e", 0, 0.25, 0.6152], ["S", "8h", 0, 0.0121, 0.2417], ["S", "8i", 0.2283, 0.25, 0.0083]], "relaxed_in": "r²SCAN", "starting_structure": "a guess, made by putting its elements into the structure of NiFe2O4 from the Materials Project"}, "notes_on_the_results": {"notes": ["Band gap in LAK, by VASP, on the structure that r²SCAN gave: 1.98 eV, direct, at Γ.", "Band gap in r²SCAN itself, by our DFT code in the ground state: 1.52 eV, direct, at Γ."]}, "run_times": {"this_calculation": ["VASP, LAK ground state and band-edge search (14 atoms, 3×3×3 k-mesh): 12 min on 16 vCPUs (Intel Xeon)."]}}